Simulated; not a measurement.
{"formula": "ZrPtAl5", "space_group": "P4/mmm", "property": "orbital make-up of the electronic states", "method": {"name": "r²SCAN, with Löwdin's projections of the states", "program": "our DFT code", "known_error": "In our tests on 61 crystals, our DFT code and VASP agreed within 0.05 eV on a centre and 1 point on a share nine times in ten, but another choice of orbitals often changes a share by 10 to 60% of itself, and typically moves a centre by 0.1 eV, or by 0.3 for an early metal's d and 0.7 for a metal's p."}, "notes": ["Our DFT code projects the states on free atoms' orbitals, made orthogonal by Löwdin's method, and our own script averages over energy, so counts and shares are approximate.", "A shell's centre is the mean energy of the middle 80% of its filled states, over all its element's atoms, and its marks are the means around their 10% and 90% points. Its count includes its share of the bonds, so a formally empty shell has one too.", "Energies are from the Fermi level, and states are counted down to −12 eV, or −17 for Zr 4d and Al 3p. A shell may have gaps between its marks, so its centre is a mean and needn't be a level. Weight in a distant band can pull a mark far out, and the centre too.", "Densities of states are of both spins, and are converged to about 5%, except beside narrow peaks and in dips. Those at the Fermi level are averaged over about 0.1 eV, so beside a steep edge they take in its tail.", "The rest of the states lies in shells that aren't named, such as most elements' outer s, or in no orbital, as between the atoms. Most metals' empty p shells aren't projected on, so their neighbours' counts and shares take in part of that weight.", "These states are calculated without spin–orbit coupling, which would split Pt 5d."], "values": {"filled_shells": {"Zr 4d": {"electrons_per_atom": 3.5, "centre_eV": -2.79, "lower_mark_eV": -6.2, "upper_mark_eV": -0.5}, "Pt 5d": {"electrons_per_atom": 9.0, "centre_eV": -5.37, "lower_mark_eV": -6.8, "upper_mark_eV": -3.3}, "Al 3p": {"electrons_per_atom": 2.1, "centre_eV": -4.2, "lower_mark_eV": -8.2, "upper_mark_eV": -1.1}}, "states_at_the_fermi_level_per_eV_per_atom": 0.31, "mean_states_per_eV_per_atom_in_ranges_from_the_fermi_level": {"−1.5 to 0 eV": 0.28, "−0.3 to 0 eV": 0.34, "0 to 0.3 eV": 0.32, "0 to 1.5 eV": 0.47}, "shares_at_the_fermi_level_percent": {"Al 3p": 43, "Zr 4d": 31, "Pt 5d": 6, "the rest": 20}, "states_at_the_fermi_level_per_eV_per_atom_of_its_element": {"Zr 4d": 0.67, "Pt 5d": 0.12, "Al 3p": 0.19}}, "structure": {"cell": {"a": 4.214, "c": 6.766}, "sites": [["Zr", "1a", 0, 0, 0], ["Pt", "1b", 0, 0, 0.5], ["Al", "1c", 0.5, 0.5, 0], ["Al", "4i", 0, 0.5, 0.2925]], "relaxed_in": "r²SCAN", "starting_structure": "a calculated one from the Alexandria database"}, "ground_state": {"method": "r²SCAN", "program": "our DFT code", "energy_above_hull_meV_per_atom": 51, "magnetic_order": "none"}, "notes_on_the_results": {"notes": ["Within 1.5 eV of the Fermi level the density of states, per eV and atom and averaged over about 0.1 eV, is highest (0.72) at +1.35 eV. Within 1.5 eV of the Fermi level it is lowest (0.22) at −0.80 eV."]}, "run_times": {"this_property": ["Our DFT code, r²SCAN single point with density of states (7 atoms, 486 k-points, 2,560-point k-mesh for the density of states): 44 s on 4 vCPUs (Intel Xeon)."]}}